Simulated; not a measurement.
{"formula": "I", "space_group": "Cmce", "property": "Bader charges", "method": {"name": "r²SCAN+rVV10, with Bader's analysis of the density", "program": "our DFT code", "known_error": "In our tests on over 100 crystals, our DFT code's and VASP's mean charges of an element differed by 0.01 e in the median, and by about 0.3 e at most, in perchlorates, where our DFT code's match a calculation with all the electrons."}, "notes": ["A Bader charge is not an oxidation state: in a salt it's usually smaller, and in an alloy it also counts how the atoms share the space.", "Our own script averages the atoms' charges, and gives any maximum of the density on a bond between two like atoms of a non-metal or metalloid to those atoms.", "The values leave out spin–orbit coupling.", "The remaining notes are on the crystal's structure and ground state.", "With spin–orbit coupling a gap in r²SCAN+rVV10 is usually too narrow, so it needn't be nearer the real one than the gap without."], "caution": "The crystal's structure or ground state is in some doubt; see the notes after the results.", "structure": {"cell": {"a": 7.337, "b": 4.545, "c": 9.757}, "sites": [["I", "8f", 0, 0.1622, 0.1207]], "relaxed_in": "r²SCAN+rVV10", "starting_structure": "a measured one from the Crystallography Open Database"}, "values": {"mean_charges_e": {"I": 0.0}, "mean_basin_volumes_Å3": {"I": 40.7}}, "ground_state": {"method": "r²SCAN+rVV10", "program": "our DFT code", "energy_above_hull_meV_per_atom": 0, "magnetic_order": "none"}, "notes_on_the_results": {"notes": ["The remaining notes are on the crystal's structure and ground state.", "Learned potentials relaxed some other structures of this formula and put them higher, and DFT didn't calculate them, so one may still be lower.", "In our tests on crystals of molecules, so narrow a gap in r²SCAN+rVV10 was typically 25 to 40% narrower than HSE06's, which may itself be too narrow."]}, "run_times": {"this_property": ["Our DFT code, r²SCAN+rVV10 single point with Bader charges (4 atoms, 252 k-points): 10 s on 4 vCPUs (AMD EPYC)."]}}